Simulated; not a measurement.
{"formula": "Cr32N3", "space_group": "P2/m", "property": "orbital make-up of the electronic states", "method": {"name": "r²SCAN, with Löwdin's projections of the states", "program": "our DFT code", "known_error": "In our tests on 61 crystals, our DFT code and VASP agreed within 0.05 eV on a centre and 1 point on a share nine times in ten, but another choice of orbitals often changes a share by 10 to 60% of itself, and typically moves a centre by 0.1 eV, or by 0.3 for an early metal's d and 0.7 for a metal's p."}, "notes": ["Our DFT code projects the states on free atoms' orbitals, made orthogonal by Löwdin's method, and our own script averages over energy, so counts and shares are approximate.", "A shell's centre is the mean energy of the middle 80% of its filled states, over all its element's atoms, and its marks are the means around their 10% and 90% points. Its count includes its share of the bonds, so a formally empty shell has one too.", "What a shell has below the lowest energy that is counted, as in the 2s bands of N, O and F, is left out, so its count can be short.", "Energies are from the Fermi level, and states are counted down to −12 eV. A shell may have gaps between its marks, so its centre is a mean and needn't be a level. Weight in a distant band can pull a mark far out, and the centre too.", "Densities of states are of both spins, and are converged to about 5%, except beside narrow peaks and in dips. Those at the Fermi level are averaged over about 0.1 eV, so beside a steep edge they take in its tail.", "The rest of the states lies in shells that aren't named, such as most elements' outer s, or in no orbital, as between the atoms. Most metals' empty p shells aren't projected on, so their neighbours' counts and shares take in part of that weight.", "The remaining notes are on the crystal's structure and ground state.", "r²SCAN can give a metal moments that are too large, or that the real one lacks, and can choose the wrong order.", "r²SCAN's large moments on Cr made several metals' volumes over 5% too large in our tests.", "r²SCAN puts the magnetic metals Cr, Fe and Co too low in energy beside many of their compounds, so this crystal's energy above the hull may be too high."], "values": {"filled_shells": {"Cr 3d": {"electrons_per_atom": 5.0, "centre_eV": -2.67, "lower_mark_eV": -4.3, "upper_mark_eV": -1.4}, "N 2p": {"electrons_per_atom": 4.2, "centre_eV": -6.56, "lower_mark_eV": -7.7, "upper_mark_eV": -3.0}}, "states_at_the_fermi_level_per_eV_per_atom": 0.37, "mean_states_per_eV_per_atom_in_ranges_from_the_fermi_level": {"−1.5 to 0 eV": 0.44, "−0.3 to 0 eV": 0.22, "0 to 0.3 eV": 0.51, "0 to 1.5 eV": 1.32}, "shares_at_the_fermi_level_percent": {"Cr 3d": 89, "N 2p": 2, "the rest": 9}, "states_at_the_fermi_level_per_eV_per_atom_of_its_element": {"Cr 3d": 0.36, "N 2p": 0.072}}, "structure": {"cell": {"a": 8.568, "b": 2.949, "c": 17.133, "beta": 91.23}, "sites": [["Cr", "2m", 0.1072, 0, 0.8132], ["Cr", "2m", 0.1246, 0, 0.3173], ["Cr", "2m", 0.1271, 0, 0.5644], ["Cr", "2m", 0.1614, 0, 0.0797], ["Cr", "2m", 0.3768, 0, 0.6918], ["Cr", "2m", 0.3672, 0, 0.9423], ["Cr", "2m", 0.3718, 0, 0.4418], ["Cr", "2m", 0.3985, 0, 0.1959], ["Cr", "2n", 0.1073, 0.5, 0.9446], ["Cr", "2n", 0.1203, 0.5, 0.4415], ["Cr", "2n", 0.1192, 0.5, 0.6882], ["Cr", "2n", 0.1367, 0.5, 0.1937], ["Cr", "2n", 0.334, 0.5, 0.8281], ["Cr", "2n", 0.3533, 0.5, 0.3283], ["Cr", "2n", 0.3757, 0.5, 0.5627], ["Cr", "2n", 0.3882, 0.5, 0.0654], ["N", "1a", 0, 0, 0], ["N", "2n", 0.4883, 0.5, 0.7489]], "relaxed_in": "r²SCAN", "starting_structure": "a guess, made by putting other elements into another crystal's structure, and relaxing or resizing it with learned potentials"}, "ground_state": {"method": "r²SCAN", "program": "our DFT code", "energy_above_hull_meV_per_atom": 87, "magnetic_order": "ferrimagnetic"}, "notes_on_the_results": {"notes": ["Within 1.5 eV of the Fermi level the density of states, per eV and atom and averaged over about 0.1 eV, is highest (1.91) at +1.40 eV. Within 1.5 eV of the Fermi level it is lowest (0.095) at −0.30 eV."]}, "run_times": {"this_property": ["Our DFT code, r²SCAN single point with density of states (35 atoms, 144 k-points, 704-point k-mesh for the density of states, spin-polarised): 25 min on 32 vCPUs (Intel Xeon)."]}}